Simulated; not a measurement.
{"formula": "TmNiB4", "space_group": "Pbam", "property": "surface energy and work function", "of": {"face": "(1 0 0)", "termination": "B (out of TmNiB2), with B at 0.45 Å, TmNiB (out of TmNiB2) at 1.39 Å and B at 2.00 Å beneath it as cut"}, "method": {"name": "r²SCAN on a slab", "program": "our DFT code", "known_error": "In our r²SCAN tests, work functions were 0.2 eV too low on average and up to 0.7 (37 faces of 16 crystals), and five elements' mean surface energies within 21% of measurement; compounds' are untested."}, "notes": ["The slab has no spin, so any moment that Ni would take up at the face is left out.", "The surface stress is rough: in our test on one face of a metal, it went from 0.8 to 1.9 N/m with the mesh and the thickness.", "The cut isn't flat, but goes round some atoms.", "The slab is bare and stoichiometric. A learned potential (PET-OMat) chose its cut and starting positions, from which r²SCAN relaxed it. A reconstruction may have been missed, and no other thickness was tried.", "The remaining notes are on the crystal's structure and ground state.", "A real form can lie above another if it is made at high pressure or temperature. DFT can also misrank two forms, as r²SCAN puts rutile above anatase, and hcp Co above bcc.", "Tm is calculated as trivalent, with its 4f electrons held in the core, so their moment and levels are left out. Its PAW file is pslibrary's, regenerated with an added f projector that was set by agreement with VASP."], "values": {"surface_energy_J_per_m2": 2.88, "work_function_eV": 4.64, "tensile_surface_stress_averaged_over_directions_N_per_m": 0.7, "outer_atoms_move_out_from_slab_middle_A": {"B": -0.43}}, "structure": {"cell": {"a": 5.855, "b": 11.356, "c": 3.364}, "sites": [["Tm", "4g", 0.1271, 0.1502, 0], ["Ni", "4g", 0.1336, 0.4117, 0], ["B", "4h", 0.0217, 0.6914, 0.5], ["B", "4h", 0.1136, 0.5473, 0.5], ["B", "4h", 0.1373, 0.967, 0.5], ["B", "4h", 0.2148, 0.8148, 0.5]], "relaxed_in": "r²SCAN", "starting_structure": "a calculated one from the Materials Project", "slab": {"atoms": 48, "thickness_A": 11.7, "surface_cell": {"a": 3.36, "b": 11.36, "gamma": 90.0}}}, "ground_state": {"method": "r²SCAN", "program": "our DFT code", "energy_above_hull_meV_per_atom": 24, "magnetic_order_without_4f_moments": "none"}, "notes_on_the_results": {"notes": ["The cut breaks 52.4 Tm–B (2.55 to 2.70 Å), 15.7 Tm–Ni (2.97 to 3.05 Å) and 10.5 B–B (1.77 to 1.80 Å) bonds per nm², for the two new faces together.", "Another cut of this face gives 3.02 J/m².", "The remaining notes are on the crystal's structure and ground state.", "The crystal lies 24 meV per atom above another structure of this formula, one built by analogy with a form of ErNiB₄, in space group I4/mmm."]}, "run_times": {"this_property": ["The learned potential PET-OMat, first guess at the structure, which DFT may not use (24 atoms): 12 s on 4 vCPUs (AMD EPYC).", "The learned potential PET-OMat, screening and relaxations of candidate slabs, 4 runs: from 48 s (at most 112 atoms, 1 face) to 3.5 min (at most 112 atoms, 12 faces) on 16 vCPUs, summing to 7.9 min.", "Our DFT code, r²SCAN relaxation in a fixed cell, 4 runs (cell with vacuum): from 32 s (24 atoms, 77 k-points, 7 steps) to 3.8 min (120 atoms, 20 k-points, 7 steps) on 16 vCPUs (AMD EPYC), summing to 6.1 min.", "Our DFT code, r²SCAN single point, 7 runs: from 24 s (24 atoms, 1,020 k-points) to 2.5 min (120 atoms, 35 k-points, cell with vacuum) on 16 vCPUs (AMD EPYC), summing to 6.4 min.", "Together these used 5.5 vCPU-hours.", "These runs were for 4 cuts of its faces together."]}}